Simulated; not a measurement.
{"formula": "Ga3AlO6", "space_group": "P-1", "property": "band gap", "method": {"name": "HSE06, without phonons or spin–orbit coupling, but for the values that name the coupling", "program": "dft"}, "notes": ["HSE06's band edges were sought on its k-mesh, at points where the ground state's bands lie at or near their edges, and where its own levels pointed to a narrower gap. So a place that symmetry doesn't fix is usually taken from those bands, and is only rough.", "Coordinates of k are in the reciprocal axes of the conventional cell."], "values": {"band_gap_eV": 4.63, "gap_type": "indirect, but nearly direct", "valence_top_at": "near k = (0.14, 0.52, 0.58)", "conduction_bottom_at": "Γ", "least_direct_gap_eV": 4.66, "least_direct_gap_at": "Γ", "band_gap_with_spin_orbit_eV": 4.63}, "measured": ["Measured on Al0.5Ga1.5O3 (alloy, monoclinic beta, C2/m): band gap 5.15 eV (film, XPS energy loss onset)."], "structure": {"cell": {"a": 6.001, "b": 6.244, "c": 6.498, "alpha": 71.31, "beta": 62.51, "gamma": 76.06}, "sites": [["Ga", "2i", 0.0764, 0.3186, 0.1892], ["Ga", "2i", 0.1054, 0.1787, 0.7049], ["Ga", "2i", 0.401, 0.8149, 0.2957], ["Al", "2i", 0.4206, 0.6808, 0.8207], ["O", "2i", 0.0618, 0.6551, 0.0613], ["O", "2i", 0.1294, 0.9929, 0.248], ["O", "2i", 0.2335, 0.3286, 0.3884], ["O", "2i", 0.2851, 0.6709, 0.6145], ["O", "2i", 0.3706, 0.998, 0.7633], ["O", "2i", 0.4497, 0.352, 0.9365]], "relaxed_in": "r²SCAN", "starting_structure": "an ordered model of a disordered alloy, made by putting other elements into a structure from the Materials Project or the Crystallography Open Database and relaxing it with the learned potential PET-OMat"}, "ground_state": {"method": "r²SCAN", "program": "dft", "energy_above_hull_meV_per_atom": 3, "band_gap_eV": 3.48, "magnetic_order": "none"}, "notes_on_the_results": {"notes": ["Spin–orbit coupling doesn't change the gap in r²SCAN on this structure, and so is taken not to change HSE06's."], "on_the_method": {"known_error": "In our tests on crystals other than halides to which it gave 4 to 6 eV, HSE06 missed 14 measured band gaps by 0.4 eV on average, nearly always too narrow, and 28 edges of absorption by as much, either way."}}, "run_times": {"this_property": ["HSE06 single point with band energies (20 atoms, 3×3×3 k-mesh, bands at 9 k-points): 18 s on 16 vCPUs (AMD EPYC).", "r²SCAN+SOC single point with band energies (20 atoms, 48 k-points, with a search for the band edges over many further k-points): 13 s on 16 vCPUs (AMD EPYC).", "Together these used 8.3 vCPU-minutes.", "Of these, the runs added for a study of the band edges with spin–orbit coupling (methods run: r²SCAN+SOC) used 3.5 vCPU-minutes.", "A calculation may also rest on runs that weren't added for it."]}}